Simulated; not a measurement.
{"formula": "Ag2Te2O5", "space_group": "Ima2", "property": "band gap under pressure", "method": {"name": "r²SCAN+rVV10, from cells of slightly less and more volume with the shape and atoms relaxed, at 0 K", "program": "dft", "known_error": "In our tests of r²SCAN on nine mostly stiff crystals without moments, the gap's dE/d ln V was on average 1.0 eV from the measured one and its dE/dP 7 meV per GPa, though a soft crystal's error per GPa can be many times that."}, "notes": ["The slopes leave out spin–orbit coupling, which can change them.", "The remaining notes are on the crystal's structure and ground state.", "r²SCAN+rVV10 puts Cu's and Ag's filled d levels too high, so such a compound's gap is typically 0.8 to 1.5 eV too narrow, and can close."], "caution": "Some of these results are doubtful; see the notes after them.", "structure": {"cell": {"a": 12.891, "b": 6.433, "c": 6.397}, "sites": [["Ag", "8c", 0.133, 0.0302, 0], ["Te", "4a", 0, 0, 0.423], ["Te", "4b", 0.25, 0.5212, 0.0549], ["O", "4b", 0.25, 0.1714, 0.3412], ["O", "8c", 0.0674, 0.1677, 0.6191], ["O", "8c", 0.1407, 0.6921, 0.9316]], "relaxed_in": "r²SCAN+rVV10", "starting_structure": "a calculated one from the Alexandria database"}, "values": {"gap_slope_with_pressure_meV_per_GPa": -15.0, "gap_slope_with_log_volume_eV": 0.71, "least_direct_gap_slope_with_log_volume_eV": null, "hydrostatic_bulk_modulus_GPa": 47.1}, "ground_state": {"method": "r²SCAN+rVV10", "program": "dft", "energy_above_hull_meV_per_atom": 70, "band_gap_eV": 2.17, "band_gap_with_spin_orbit_eV": 2.14, "magnetic_order": "none"}, "notes_on_the_results": {"notes": ["With 2% less and more volume (steps of 0.02 in ln V), and the shape and atoms relaxed, the pressure changes by +1.06 and −0.82 GPa, which is a bulk modulus of 47.1 GPa. Each 1% of volume changes a by 0.21%, b by −0.11% and c by 0.90%.", "The r²SCAN+rVV10 gap changes by −13 meV when squeezed and by +15 meV when stretched, so dE/d ln V is 0.71 eV and dE/dP is −15.0 meV per GPa.", "The least direct gap changes by −6 meV when squeezed and by +22 meV when stretched. Those make no single slope. The squeezed side alone gives a dE/d ln V of 0.31 eV and the stretched side 1.09, and neither counts as a result.", "Its elastic constants didn't settle whether the structure is mechanically stable, and these results are for it with its symmetry kept.", "A slope of under 1 eV in the volume is within the method's error, so even its sign is unsure.", "The remaining notes are on the crystal's structure and ground state.", "The crystal's relaxation moved far from the starting structure."]}, "run_times": {"this_property": ["r²SCAN+rVV10 relaxation in a fixed cell, 8 runs (18 atoms, 128 k-points): from 16 s (5 steps) to 38 s (7 steps) on 16 vCPUs, summing to 3.6 min.", "r²SCAN+rVV10 single point with band energies, 3 runs (18 atoms, 32 k-points, bands at 50 k-points): 7 to 12 s each on 16 vCPUs, summing to 27 s.", "Together these used 65 vCPU-minutes."]}}